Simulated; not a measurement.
{"formula": "VNi15Al4", "space_group": "P4/mmm", "property": "orbital make-up of the electronic states", "method": {"name": "r²SCAN, with Löwdin's projections of the states", "program": "our DFT code", "known_error": "In our tests on 61 crystals, our DFT code and VASP agreed within 0.05 eV on a centre and 1 point on a share nine times in ten, but another choice of orbitals often changes a share by 10 to 60% of itself, and typically moves a centre by 0.1 eV, or by 0.3 for an early metal's d and 0.7 for a metal's p."}, "notes": ["Our DFT code projects the states on free atoms' orbitals, made orthogonal by Löwdin's method, and our own script averages over energy, so counts and shares are approximate.", "A shell's centre is the mean energy of the middle 80% of its filled states, over all its element's atoms, and its marks are the means around their 10% and 90% points. Its count includes its share of the bonds, so a formally empty shell has one too.", "Energies are from the Fermi level, and states are counted down to −12 eV, or −17 for V 3d and Al 3p. A shell may have gaps between its marks, so its centre is a mean and needn't be a level. Weight in a distant band can pull a mark far out, and the centre too.", "Densities of states are of both spins, and are converged to about 5%, except beside narrow peaks and in dips. Those at the Fermi level are averaged over about 0.1 eV, so beside a steep edge they take in its tail.", "The rest of the states lies in shells that aren't named, such as most elements' outer s, or in no orbital, as between the atoms. Most metals' empty p shells aren't projected on, so their neighbours' counts and shares take in part of that weight.", "The remaining notes are on the crystal's structure and ground state.", "r²SCAN can give a metal moments that are too large, or that the real one lacks, and can choose the wrong order."], "caution": "The crystal's structure or ground state is in some doubt; see the notes after the results.", "values": {"filled_shells": {"V 3d": {"electrons_per_atom": 3.9, "centre_eV": -2.88, "lower_mark_eV": -4.8, "upper_mark_eV": -0.9}, "Ni 3d": {"electrons_per_atom": 8.9, "centre_eV": -2.11, "lower_mark_eV": -3.9, "upper_mark_eV": -0.7}, "Al 3p": {"electrons_per_atom": 2.4, "centre_eV": -4.36, "lower_mark_eV": -7.4, "upper_mark_eV": -1.8}}, "states_at_the_fermi_level_per_eV_per_atom": 0.49, "mean_states_per_eV_per_atom_in_ranges_from_the_fermi_level": {"−1.5 to 0 eV": 1.75, "−0.3 to 0 eV": 0.6, "0 to 0.3 eV": 0.47, "0 to 1.5 eV": 0.59}, "shares_at_the_fermi_level_percent": {"Ni 3d": 82, "Al 3p": 5, "V 3d": 3, "the rest": 9}, "states_at_the_fermi_level_per_eV_per_atom_of_its_element": {"V 3d": 0.32, "Ni 3d": 0.54, "Al 3p": 0.12}}, "structure": {"cell": {"a": 3.526, "c": 17.57}, "sites": [["V", "1a", 0, 0, 0], ["Ni", "1c", 0.5, 0.5, 0], ["Ni", "2e", 0, 0.5, 0.5], ["Ni", "2h", 0.5, 0.5, 0.1988], ["Ni", "2h", 0.5, 0.5, 0.3994], ["Ni", "4i", 0, 0.5, 0.0976], ["Ni", "4i", 0, 0.5, 0.2996], ["Al", "2g", 0, 0, 0.2006], ["Al", "2g", 0, 0, 0.3998]], "relaxed_in": "r²SCAN", "starting_structure": "a calculated one from the Materials Project"}, "ground_state": {"method": "r²SCAN", "program": "our DFT code", "energy_above_hull_meV_per_atom": 0, "magnetic_order": "ferromagnetic", "kind_of_order_is_decided_in_this_method": false}, "notes_on_the_results": {"notes": ["Within 1.5 eV of the Fermi level the density of states, per eV and atom and averaged over about 0.1 eV, is highest (2.92) at −1.30 eV. Within 1.5 eV of the Fermi level it is lowest (0.37) at the upper end of that range.", "The remaining notes are on the crystal's structure and ground state.", "The magnetic order is undecided, since the lowest states are too close to rank with confidence."]}, "run_times": {"this_property": ["Our DFT code, r²SCAN single point with density of states (20 atoms, 300 k-points, 1,444-point k-mesh for the density of states, spin-polarised): 3.3 min on 16 vCPUs (Intel Xeon)."]}}